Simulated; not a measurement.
{"formula": "Y4PdTe", "space_group": "Pnma", "property": "orbital make-up of the electronic states", "method": {"name": "r²SCAN, with Löwdin's projections of the states", "program": "our DFT code", "known_error": "In our tests on 61 crystals, our DFT code and VASP agreed within 0.05 eV on a centre and 1 point on a share nine times in ten, but another choice of orbitals often changes a share by 10 to 60% of itself, and typically moves a centre by 0.1 eV, or by 0.3 for an early metal's d and 0.7 for a metal's p."}, "notes": ["Our DFT code projects the states on free atoms' orbitals, made orthogonal by Löwdin's method, and our own script averages over energy, so counts and shares are approximate.", "A shell's centre is the mean energy of the middle 80% of its filled states, over all its element's atoms, and its marks are the means around their 10% and 90% points. Its count includes its share of the bonds, so a formally empty shell has one too.", "Energies are from the Fermi level, and states are counted down to −12 eV, or −17 for Y 4d, Te 5s and Te 5p. A shell may have gaps between its marks, so its centre is a mean and needn't be a level. Weight in a distant band can pull a mark far out, and the centre too.", "Densities of states are of both spins, and are converged to about 5%, except beside narrow peaks and in dips. Those at the Fermi level are averaged over about 0.1 eV, so beside a steep edge they take in its tail.", "The rest of the states lies in shells that aren't named, such as most elements' outer s, or in no orbital, as between the atoms. Most metals' empty p shells aren't projected on, so their neighbours' counts and shares take in part of that weight.", "The d shell of Y is wide enough to take in part of the neighbours' states, so its weight in the filled states and at the Fermi level can be too high.", "These states are calculated without spin–orbit coupling, which would split Te 5p.", "The remaining notes are on the crystal's structure and ground state.", "r²SCAN can give a metal moments that are too large, or that the real one lacks, and can choose the wrong order."], "caution": "The crystal's structure or ground state is in some doubt; see the notes after the results.", "structure": {"cell": {"a": 8.415, "b": 3.998, "c": 19.355}, "sites": [["Y", "4c", -0.0079, 0.25, 0.0698], ["Y", "4c", 0.3682, 0.25, 0.9462], ["Y", "4c", 0.3466, 0.25, 0.1477], ["Y", "4c", 0.4749, 0.25, 0.7178], ["Pd", "4c", 0.2615, 0.25, 0.5512], ["Te", "4c", 0.2271, 0.25, 0.3117]], "relaxed_in": "r²SCAN", "starting_structure": "a calculated one from the Alexandria database"}, "values": {"filled_shells": {"Y 4d": {"electrons_per_atom": 2.1, "centre_eV": -1.67, "lower_mark_eV": -4.5, "upper_mark_eV": -0.2}, "Pd 4d": {"electrons_per_atom": 9.2, "centre_eV": -3.55, "lower_mark_eV": -3.9, "upper_mark_eV": -3.2}, "Te 5s": {"electrons_per_atom": 1.6, "centre_eV": -12.54, "lower_mark_eV": -12.8, "upper_mark_eV": -11.5}, "Te 5p": {"electrons_per_atom": 4.4, "centre_eV": -4.36, "lower_mark_eV": -5.3, "upper_mark_eV": -2.6}}, "states_at_the_fermi_level_per_eV_per_atom": 0.6, "mean_states_per_eV_per_atom_in_ranges_from_the_fermi_level": {"−1.5 to 0 eV": 0.76, "−0.3 to 0 eV": 0.72, "0 to 0.3 eV": 0.67, "0 to 1.5 eV": 0.96}, "shares_at_the_fermi_level_percent": {"Y 4d": 81, "Pd 4d": 3, "Te 5p": 1, "the rest": 15}, "states_at_the_fermi_level_per_eV_per_atom_of_its_element": {"Y 4d": 0.72, "Pd 4d": 0.11, "Te 5s": 0.01, "Te 5p": 0.038}}, "ground_state": {"method": "r²SCAN", "program": "our DFT code", "energy_above_hull_meV_per_atom": 35, "magnetic_order": "ferromagnetic", "kind_of_order_is_decided_in_this_method": false}, "notes_on_the_results": {"notes": ["Within 1.5 eV of the Fermi level the density of states, per eV and atom and averaged over about 0.1 eV, is highest (1.17) at +1.25 eV. Within 1.5 eV of the Fermi level it is lowest (0.43) at the lower end of that range.", "The remaining notes are on the crystal's structure and ground state.", "The magnetic order is undecided, since the lowest states are too close to rank with confidence."]}, "run_times": {"this_property": ["Our DFT code, r²SCAN single point with density of states (24 atoms, 135 k-points, 544-point k-mesh for the density of states, spin-polarised): 32 min on 16 vCPUs (Intel Xeon)."]}}